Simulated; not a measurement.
{"formula": "RbSrPO4", "space_group": "Pnma", "property": "electric field gradients and quadrupole couplings", "method": {"name": "r²SCAN", "program": "dft", "known_error": "In our tests on 74 crystals, 83 quadrupole couplings of various elements lay typically 10% from the measured ones, and within 25% four times in five, though small ones can be far off."}, "notes": ["The gradients are for atoms at rest. Vzz is the tensor's principal value of largest size. A coupling is the size of eQVzz/h, for the isotope's tabulated quadrupole moment Q (Stone, IAEA, INDC(NDS)-0833, 2021). A site's number counts its element's sites in the structure's order.", "The remaining notes are on the crystal's structure and ground state.", "The gap in r²SCAN is typically 20 to 30% too narrow, by our tests."], "caution": "The crystal's structure or ground state is in some doubt; see the notes after the results.", "values": {"sites": {"Rb": {"Vzz_1e21_V_per_m2": 2.76, "asymmetry": 0.17, "Vzz_axis": "at 46° to its shortest bond (to O)", "isotope": "87Rb", "quadrupole_coupling_size_MHz": 8.91, "highest_NQR_line_MHz": 4.47}, "Sr": {"Vzz_1e21_V_per_m2": -5.2, "asymmetry": 0.73, "isotope": "87Sr", "quadrupole_coupling_size_MHz": 38.4, "highest_NQR_line_MHz": 6.11}, "P": {"Vzz_1e21_V_per_m2": -0.53, "asymmetry": 0.38}, "O1": {"Vzz_1e21_V_per_m2": 7.23, "asymmetry": 0.03, "isotope": "17O", "quadrupole_coupling_size_MHz": 4.48, "highest_NQR_line_MHz": 1.34}, "O2": {"Vzz_1e21_V_per_m2": 8.52, "asymmetry": 0.17, "isotope": "17O", "quadrupole_coupling_size_MHz": 5.27, "highest_NQR_line_MHz": 1.57}, "O3": {"Vzz_1e21_V_per_m2": 8.3, "asymmetry": 0.18, "isotope": "17O", "quadrupole_coupling_size_MHz": 5.14, "highest_NQR_line_MHz": 1.53}}}, "structure": {"cell": {"a": 7.519, "b": 5.612, "c": 9.753}, "sites": [["Rb", "4c", 0.1499, 0.25, 0.0862], ["Sr", "4c", -0.0002, 0.25, 0.6947], ["P", "4c", 0.2233, 0.25, 0.4164], ["O", "4c", 0.0187, 0.25, 0.4238], ["O", "4c", 0.2989, 0.25, 0.5647], ["O", "8d", 0.2139, 0.5232, 0.8397]], "relaxed_in": "r²SCAN", "starting_structure": "a calculated one from the Materials Cloud three-dimensional crystals database, as copied in the data set Massive Atomic Diversity"}, "ground_state": {"method": "r²SCAN", "program": "dft", "energy_above_hull_meV_per_atom": 0, "magnetic_order": "none"}, "notes_on_the_results": {"notes": ["The remaining notes are on the crystal's structure and ground state.", "Learned potentials relaxed some other structures of this formula and put them higher, and DFT didn't calculate them, so one may still be lower."]}, "run_times": {"this_property": ["r²SCAN single point with electric field gradients (28 atoms, 90 k-points): 8 s on 16 vCPUs (AMD EPYC)."]}}